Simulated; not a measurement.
{"formula": "TlSrCeCl6", "space_group": "P-31c", "property": "magnetic ordering temperature, exchange couplings and magnons", "method": {"name": "r²SCAN+U (U = 1 eV on Ce) fit to collinear orders' energies, with a classical Monte Carlo", "program": "The DFT code and UppASD 6.0.2", "known_error": "Our tests had too few crystals with such spins to give its error."}, "notes": ["These values belong to the calculated collinear order, which may well not be the real one, and another order would have others.", "The couplings are from the energies of collinear orders, with the relaxed crystal held. 9 runs were made, in cells of up to 36 atoms. The k-meshes have 9 to 18 points.", "The remaining notes are on the crystal's structure and ground state.", "In our tests on UO₂, CeO₂ and CeF₃, the gap in r²SCAN+U was about 1 to 3 eV too narrow (against the measured gaps in Chen and Kaltsoyannis, J. Phys. Chem. C 126, 11426, 2022; Lukens et al., Chemical Science, 2023; and Itoh et al., Journal of Luminescence, 2009).", "r²SCAN+U can choose the wrong magnetic order, or give one to a crystal that really has none."], "caution": "Some of these results are doubtful; see the notes after them.", "structure": {"cell": {"a": 7.503, "c": 13.004}, "sites": [["Tl", "2b", 0, 0, 0], ["Sr", "2c", "1/3", "2/3", 0.25], ["Ce", "2d", "2/3", "1/3", 0.25], ["Cl", "12i", 0.0125, 0.3714, 0.6325]], "relaxed_in": "r²SCAN+U (U = 1 eV on Ce)", "starting_structure": "a calculated one from the Alexandria database"}, "values": {"curie_temperature_K": null}, "ground_state": {"method": "r²SCAN+U", "program": "dft", "energy_above_hull_meV_per_atom": 60, "magnetic_order": "ferromagnetic", "kind_of_order_is_decided_in_this_method": false}, "notes_on_the_results": {"notes": ["The fit is too poor for any of the figures below to be given as a value. Such a misfit comes from couplings of more than two spins, from orbitals that are filled differently in different orders, or from longer couplings than could be fitted.", "They are fitted to E = −Σ J e·e over pairs of unit vectors, so a positive J favours parallel spins. There are 2 couplings, out to 7.8 Å, which take in those of longer bonds. Of the couplings, 1 is too small to tell from none, and taken as none. The fit misses the energies by 0.00 meV per spin, where those energies span 0.00 meV per spin. The spins are Ce 1.0 μB, by the orders' net moments. Spin–orbit coupling is left out, and the functional describes the f moments of Ce badly, so what follows may be far from the truth.", "No coupling reaches 0.01 meV, so its spins are as good as free, and there are no values.", "The remaining notes are on the crystal's structure and ground state.", "The magnetic order is undecided, since the lowest states are too close to rank with confidence. The spins lie 7.5 Å or more apart and hardly couple, so they would be paramagnetic at all but the lowest temperatures."]}, "run_times": {"this_property": ["r²SCAN+U single point, 2 runs (18 atoms, 18 k-points, spin-polarised): 83 s to 2.0 min each on 4 vCPUs (Intel Xeon).", "r²SCAN+U single point, 7 runs (36 atoms, spin-polarised): from 34 s to 62 s (both of those: 9 k-points) on 16 vCPUs (Intel Xeon), summing to 6.0 min.", "Together these used 1.8 vCPU-hours."]}}